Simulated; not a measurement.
{"formula": "YAl3Cl12", "space_group": "P3_112", "property": "surface energy and band edges", "of": {"face": "(1 0 -1 2)", "terminations": ["Cl, with 2 Cl at 0.53 Å beneath it as cut", "Cl, with Cl at 0.16 Å and 2 Cl at 0.62 Å beneath it as cut"]}, "method": {"name": "r²SCAN+rVV10 on a slab, with HSE06 for the band edges that are marked so", "program": "dft", "known_error": "In our tests on ten faces, ionisation energies were on average 0.4 eV off in HSE06 and 0.8 in r²SCAN, and up to 1.1 and 1.7 too low (MgO), and seven faces' affinities 0.3 and 0.4 eV off on average, and up to 0.9 and 1.2; the surface energy is untested."}, "notes": ["The band edges are the crystal's own, and leave out the face's states in the gap, which either side may hold.", "Layers, chains or molecules can stay where the learned potential left them, with forces under the limit, so the outer atoms' moves are unsure.", "The cut isn't flat, but goes round some atoms.", "The cut breaks 1.6 Y–Cl (2.74 to 2.87 Å) and 0.8 Al–Cl (2.14 to 2.21 Å) bonds per nm², for the two new faces together.", "The slab's two sides differ, so its energy and stress are their means, and any pair of numbers is in the order of the terminations.", "The slab is bare and stoichiometric. A learned potential (PET-OMat) chose its cut and starting positions, from which r²SCAN+rVV10 relaxed it, with its middle held. A reconstruction may have been missed.", "The remaining notes are on the crystal's structure and ground state.", "The gap of a halide in r²SCAN+rVV10 is typically 25 to 35% too narrow, by our tests."], "caution": "Some of these results are doubtful; see the notes after them.", "values": {"mean_surface_energy_J_per_m2": 0.2, "ionisation_energy_eV": [8.41, 8.24], "electron_affinity_eV": [3.85, 3.68], "ionisation_energy_hse06_eV": [9.03, 8.86], "electron_affinity_hse06_eV": [3.47, 3.3], "filled_surface_states_above_valence_top_eV": 1.03, "empty_surface_states_below_conduction_bottom_eV": 0.6, "mean_tensile_surface_stress_averaged_over_directions_N_per_m": 0.0, "outer_atoms_move_out_from_slab_middle_A": [{"Cl": -0.2}, {"Cl": 0.26}]}, "structure": {"cell": {"a": 10.339, "c": 15.325}, "sites": [["Y", "3a", 0.1692, 0.8308, "1/3"], ["Al", "3b", 0.9284, 0.0716, "5/6"], ["Al", "6c", 0.0301, 0.4428, 0.2654], ["Cl", "6c", 0.0094, 0.1754, 0.5144], ["Cl", "6c", 0.0206, 0.4781, 0.6088], ["Cl", "6c", 0.1581, 0.3391, 0.2845], ["Cl", "6c", 0.1613, 0.5035, 0.8042], ["Cl", "6c", 0.2799, 0.13, 0.3851], ["Cl", "6c", 0.5007, 0.1812, 0.8755]], "relaxed_in": "r²SCAN+rVV10", "starting_structure": "a calculated one from the Materials Project", "slab": {"atoms": 144, "thickness_A": 17.5, "surface_cell": {"a": 10.34, "b": 23.57, "gamma": 90.0}}}, "ground_state": {"method": "r²SCAN+rVV10", "program": "dft", "energy_above_hull_meV_per_atom": 39, "magnetic_order": "none"}, "notes_on_the_results": {"notes": ["Relaxing forms new Al–Cl bonds of 2.32 Å in place of severed ones.", "It moves Cl atoms by up to 2.4 Å, so the values are of a face that has rearranged, and may no longer end as it was cut.", "Another cut of this face, which the learned potential puts about as low or lower, wasn't calculated to the end or failed a check."]}, "run_times": {"this_property": ["The learned potential PET-OMat, first guess at the structure, which DFT may not use (48 atoms): 16 s on 4 vCPUs (Intel Xeon).", "The learned potential PET-OMat, screening and relaxations of candidate slabs, 6 runs: from 8 s (at most 128 atoms) to 13 min (at most 200 atoms, 8 faces) on 16 vCPUs, summing to 28 min.", "r²SCAN+rVV10 single point, 13 runs: from 26 s (96 atoms, 2 k-points, cell with vacuum) to 8.4 min (144 atoms, 18 k-points, cell with vacuum) on 16 vCPUs (AMD EPYC), summing to 27 min.", "r²SCAN+rVV10 single point, 3 runs (48 atoms): from 34 s (24 k-points) to 78 s (16 k-points) on 4 vCPUs, summing to 3.0 min.", "r²SCAN+rVV10 single point, 3 runs: from 13 s (48 atoms, 10 k-points) to 2.8 min (96 atoms, 4 k-points, cell with vacuum) on 16 vCPUs, summing to 3.5 min.", "r²SCAN+rVV10 relaxation in a fixed cell, 2 runs (96 atoms, cell with vacuum): 7 s (4 k-points, 6 steps) and 11 s (2 k-points, 18 steps) on one H100 GPU.", "r²SCAN+rVV10 relaxation in a fixed cell, 4 runs (cell with vacuum): from 2.2 min (96 atoms, 2 k-points, 11 steps) to 8.0 min (144 atoms, 2 k-points, 22 steps) on 16 vCPUs (AMD EPYC), summing to 20 min.", "r²SCAN+rVV10 single point with band energies, 3 runs: from 8 s (48 atoms, 2×2×2 k-mesh, bands at 1 k-point) to 9.0 min (144 atoms, 4 k-points, bands at 14 k-points, cell with vacuum) on 16 vCPUs, summing to 13 min.", "HSE06 single point (48 atoms, 3 k-points): 32 s on 32 vCPUs (AMD EPYC).", "HSE06 single point, 2 runs (96 atoms, 2 k-points, cell with vacuum): 3.2 to 4.2 min each on 16 vCPUs (AMD EPYC).", "Together these used 27 vCPU-hours and 18 s of an H100.", "These runs were for 6 cuts of its faces together."]}}